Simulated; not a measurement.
{"formula": "Sc4RhGa2Al", "space_group": "R-3m", "property": "orbital make-up of the electronic states", "method": {"name": "r²SCAN, with Löwdin's projections of the states", "program": "our DFT code", "known_error": "In our tests on 61 crystals, our DFT code and VASP agreed within 0.05 eV on a centre and 1 point on a share nine times in ten, but another choice of orbitals often changes a share by 10 to 60% of itself, and typically moves a centre by 0.1 eV, or by 0.3 for an early metal's d and 0.7 for a metal's p."}, "notes": ["Our DFT code projects the states on free atoms' orbitals, made orthogonal by Löwdin's method, and our own script averages over energy, so counts and shares are approximate.", "A shell's centre is the mean energy of the middle 80% of its filled states, over all its element's atoms, and its marks are the means around their 10% and 90% points. Its count includes its share of the bonds, so a formally empty shell has one too.", "Energies are from the Fermi level, and states are counted down to −12 eV, or −17 for Sc 3d, Ga 4s, Ga 4p and Al 3p. A shell may have gaps between its marks, so its centre is a mean and needn't be a level. Weight in a distant band can pull a mark far out, and the centre too.", "Densities of states are of both spins, and are converged to about 5%, except beside narrow peaks and in dips. Those at the Fermi level are averaged over about 0.1 eV, so beside a steep edge they take in its tail.", "The rest of the states lies in shells that aren't named, such as most elements' outer s, or in no orbital, as between the atoms. Most metals' empty p shells aren't projected on, so their neighbours' counts and shares take in part of that weight.", "The d shell of Sc is wide enough to take in part of the neighbours' states, so its weight in the filled states and at the Fermi level can be too high."], "structure": {"cell": {"a": 4.704, "c": 22.951}, "sites": [["Sc", "6c", 0, 0, 0.1203], ["Sc", "6c", 0, 0, 0.3717], ["Rh", "3a", 0, 0, 0], ["Ga", "6c", 0, 0, 0.2484], ["Al", "3b", 0, 0, 0.5]], "relaxed_in": "r²SCAN", "starting_structure": "a calculated one from the Alexandria database"}, "values": {"filled_shells": {"Sc 3d": {"electrons_per_atom": 1.9, "centre_eV": -2.18, "lower_mark_eV": -5.2, "upper_mark_eV": -0.4}, "Rh 4d": {"electrons_per_atom": 8.4, "centre_eV": -2.83, "lower_mark_eV": -3.5, "upper_mark_eV": -1.6}, "Ga 4s": {"electrons_per_atom": 1.2, "centre_eV": -6.95, "lower_mark_eV": -8.2, "upper_mark_eV": -3.4}, "Ga 4p": {"electrons_per_atom": 2.5, "centre_eV": -2.76, "lower_mark_eV": -5.2, "upper_mark_eV": -0.9}, "Al 3p": {"electrons_per_atom": 2.3, "centre_eV": -2.81, "lower_mark_eV": -6.8, "upper_mark_eV": -0.8}}, "states_at_the_fermi_level_per_eV_per_atom": 0.4, "mean_states_per_eV_per_atom_in_ranges_from_the_fermi_level": {"−1.5 to 0 eV": 0.45, "−0.3 to 0 eV": 0.4, "0 to 0.3 eV": 0.49, "0 to 1.5 eV": 1.09}, "shares_at_the_fermi_level_percent": {"Sc 3d": 53, "Rh 4d": 17, "Ga 4p": 13, "Al 3p": 7, "Ga 4s": 3, "the rest": 8}, "states_at_the_fermi_level_per_eV_per_atom_of_its_element": {"Sc 3d": 0.42, "Rh 4d": 0.55, "Ga 4s": 0.04, "Ga 4p": 0.2, "Al 3p": 0.21}}, "ground_state": {"method": "r²SCAN", "program": "our DFT code", "energy_above_hull_meV_per_atom": 96, "magnetic_order": "none"}, "notes_on_the_results": {"notes": ["Within 1.5 eV of the Fermi level the density of states, per eV and atom and averaged over about 0.1 eV, is highest (1.60) at +1.00 eV. Within 1.5 eV of the Fermi level it is lowest (0.38) at −0.05 eV."]}, "run_times": {"this_property": ["Our DFT code, r²SCAN single point with density of states (8 atoms, 9×9×9 k-mesh, 16×16×16 k-mesh for the density of states): 18 s on 16 vCPUs (AMD EPYC)."]}}